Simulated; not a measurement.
{"formula": "YCuO2", "space_group": "R-3m", "property": "point defect", "of": {"defect": "O vacancy"}, "method": {"name": "r²SCAN supercell at one k-point, searched from several starting structures in PBEsol, corrected for its size, and set against HSE06's band edges", "program": "VASP 6.6.1, with our DFT code for the band edges and the permittivity, and pydefect 0.10.1 for the correction", "known_error": "Seven anion vacancies' levels were 0.6 eV from measured ones on average; formation energies were 0.5 eV off for Schottky and Frenkel pairs, nearly all in halides, and a like calculation of neutral oxygen vacancies was 0.8 eV off."}, "notes": ["Charges from +2 to −4 were calculated, in a supercell of 64 atoms whose images lie 9.9 Å apart. There, at one mean-value k-point, away from Γ, VASP relaxed 14 defect structures with PBEsol, and then, with r²SCAN, the best at each charge that the defect held. A relaxation stops, often at its first step in the second functional, once it is predicted to gain under 4 meV more in the first or 8 meV in the second, and that gain is counted. One that runs out of steps may have up to 50 meV left. The size correction (after Kumagai and Oba) uses a static permittivity of 7.7 to 11.7 by axis.", "O₂ is taken as no richer than at 1000 K and 1 bar, and all else is at 0 K.", "The remaining notes are on the crystal's structure and ground state.", "r²SCAN binds monovalent Cu in oxides too weakly against divalent Cu and the metal, by about 0.1 eV for each Cu atom in our test against measurement. So it makes Cu₂O unstable against CuO and Cu, though the real one is stable.", "r²SCAN puts Cu's and Ag's filled d levels too high, so such a compound's gap is typically 0.8 to 1.5 eV too narrow, and can close."], "caution": "Some of these results are doubtful; see the notes after them.", "values": {"host_band_gap_eV": 3.92, "stable_charges": [2, 1, 0], "further_charges_may_be_stable": true, "transition_levels": [{"charges": "+2/+1", "above_valence_band_eV": 1.01, "below_conduction_band_eV": 2.91}, {"charges": "+1/0", "above_valence_band_eV": 1.39, "below_conduction_band_eV": 2.52}], "formation_energy_with_fermi_level_at_valence_band_top_eV": {"+2": 1.57, "+1": 2.58, "0": 3.97}, "formation_energy_with_fermi_level_in_mid_gap_eV": 3.97, "growth_for_these_energies": {"favours_the_defect": "most", "chemical_potentials_from_elements_at_0_K_eV": {"O": -1.54}, "in_equilibrium_with": ["the phases into which the crystal would decompose, in its place", "elemental Cu", "solid Y₂O₃ from the Materials Project"]}, "unpaired_electrons": {"+2": 0, "+1": 1, "0": 0}, "capture_of_a_carrier": {"charge_before": 1, "captures": "electron", "zero_phonon_line_eV": 2.52, "relaxation_energy_eV": 0.74, "mean_phonon_energy_meV": 32, "huang_rhys_factor": 23.0, "classical_barrier_to_nonradiative_capture_eV": 1.08, "emission_peak_if_radiative_eV": 1.79, "emission_width_at_300_K_eV": 0.49}}, "structure": {"cell": {"a": 3.533, "c": 17}, "sites": [["Y", "3a", 0, 0, 0], ["Cu", "3b", 0, 0, 0.5], ["O", "6c", 0, 0, 0.3936]], "relaxed_in": "r²SCAN", "starting_structure": "a calculated one from the Materials Project"}, "ground_state": {"method": "r²SCAN", "program": "our DFT code", "energy_above_hull_meV_per_atom": 21, "magnetic_order": "none"}, "notes_on_the_results": {"notes": ["Aligned by the mean electrostatic potential, HSE06's valence-band top lies 0.73 eV below r²SCAN's, and its conduction-band bottom 0.23 eV above r²SCAN's, whose gap is 2.95 eV with the supercell's settings. Unless it is said below, a deep level stays put while those edges move, so its depth changes by that edge's shift.", "At a charge of +2, one Cu atom nearby moves 1.3 Å, and then has 1 O at 1.85 Å. At a charge of +1, with one unpaired electron and 55% of the atoms' spin on three Cu and one Y, its nearest Cu (at first 1.81 Å away) moves about 0.1 Å outwards. At a charge of 0, its nearest Cu (at first 1.81 Å away) moves about 0.3 Å inwards. At a charge of −4, one Cu atom nearby moves 1.0 Å towards the site, and then has 2 O at 2.07 to 2.10 Å and 2 Cu at 2.49 to 2.52 Å, while 5 other Cu atoms move 1.0 Å towards the site.", "At a charge of −2 it or the atoms near it can rearrange, but the best such structure that was found misses being stable by 0.15 eV where it comes nearest: its nearest Cu (at first 1.81 Å away) moves about 0.35 Å inwards.", "These energies put the crystal 21 meV per atom above its competing phases of other formulas, which is within the functional's error, so it is taken as level with them, which narrows the chemical potentials' range or fixes them.", "At a charge of +1 the defect can capture an electron from the conduction-band bottom, which frees 2.52 eV. The atoms then move, by 7.3 amu^½ Å in mass-weighted distance, and give 0.74 eV to phonons, so the emission peaks at 1.79 eV. Of that relaxation, 0.21 eV is the correction for the cell's size, mostly for the ions' polarisation beyond it. The motion and its forces are only those within the cell. By the forces that set off that motion, the phonons' mean energy is 32 meV, and so the Huang–Rhys factor is 23. That makes the band 0.36 eV wide at half its height in the cold, and 0.49 eV at 300 K. The two states' parabolas cross 1.1 eV up, which is the classical barrier to capture without light. Any error in HSE06's gap passes into these energies. Stiff modes rule the phonons' mean energy, so the Huang–Rhys factor is a lower bound. The electron is taken from its band's edge, though by this method it first traps itself in this crystal, by perhaps 0.69 eV, which would lower the zero-phonon line by as much. In our tests in GaN, this method's emission peaks were 0.15 to 0.9 eV too low.", "At a charge of −4 the defect has more electrons than its kind usually holds. The extra electrons may be trapped on the host's atoms beside it, and no run shows whether they would be lower if trapped far away.", "A charge more negative than −2 would be unusual for this defect, and isn't counted. Whether a charge more negative than 0 is stable isn't known, since that turns on an energy that this method can't give.", "These numbers aren't settled, and are only for information. With the Fermi level at the valence-band top, the formation energy came out at 7.36 eV at a charge of −1, 10.63 eV at −2, 13.82 eV at −3 and 16.98 eV at −4. Counted from the valence-band top, the runs put the level (0/−4) at 3.25 eV.", "Only the nearest neighbours are listed, so longer bonds may be left out. HSE06 often makes so wide a gap too narrow, by a few tenths of an eV or, in the widest, by over 2 eV, so levels may lie further from one edge or both than is given, and one just inside the true gap may be missed. The edges' error also passes into the formation energies of charged states, and of those with a shallow or localised carrier.", "Another form of this crystal is 1 meV per atom lower, so this one may be unstable to a distortion that this supercell can't hold."]}, "run_times": {"this_property": ["Our DFT code, r²SCAN single point (4 atoms, 196 k-points): 4 s on 4 vCPUs (AMD EPYC).", "Our DFT code, HSE06 single point with band energies, 2 runs (4 atoms, 196 k-points): 15 s (bands at 1 k-point) and 17 s (bands at 3 k-points) on 16 vCPUs (AMD EPYC).", "Our DFT code, r²SCAN single point with band energies (4 atoms, 320 k-points, bands at 4 k-points): 4 s on 4 vCPUs (AMD EPYC).", "Our DFT code, r²SCAN DFPT Γ-point phonons, permittivity and Born charges with their ground state (4 atoms, 256 k-points, further k-points of its own for the field's response): 19 s on 4 vCPUs (AMD EPYC).", "pydefect, finite-size charge corrections, 19 runs: 2 to 3 s each on 4 vCPUs (AMD EPYC), summing to 54 s.", "Its runs, timed or not, include those on the perfect crystal, and any on an element, but not those behind its hull of competing phases."]}}